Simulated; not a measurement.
{"formula": "C18H10Br2N2O4", "space_group": "P2_1/c", "property": "relaxed structure and formation energy", "method": {"name": "r²SCAN+rVV10", "program": "dft", "known_error": "On molecular and organic crystals with hydrogen in our tests, none with a Hubbard U, it put 14 formation energies 0.1 eV per atom below their measured enthalpies, and made volumes 5% too small, on average. Its competing phases and elements may have used any of our builds. Put on one zero, their energies agreed within 0.13 meV per atom in nine of ten, but about one magnetic run in fifty ended in another state."}, "notes": ["The hull is built from a list of measured and predicted phases of these elements, in the same method. Most of those were relaxed by a learned potential and then loosely by DFT, which in a few left the potential's cell as it was.", "The formation energy leaves out zero-point energy, which matters with so much hydrogen.", "The cohesive energy is relative to free atoms, and not to free molecules.", "An organic compound can lie far above the hull and still keep, since its bonds change only over high barriers.", "The groups are judged by their atoms' distances, and leave out bonds to metals.", "A label such as C1 counts that element's sites, in the structure's order.", "The formation energy is relative to graphite, H₂ molecules, O₂ molecules, N₂ molecules and solid Br₂.", "Our list of phases has no other structure of this formula, so none was compared."], "caution": "Some of these results are doubtful; see the notes after them.", "structure": {"cell": {"a": 12.166, "b": 3.802, "c": 17.828, "beta": 113.06}, "sites": [["C", "4e", 0.0106, 0.1537, 0.0761], ["C", "4e", 0.0938, 0.009, 0.9707], ["C", "4e", 0.1091, 0.1802, 0.051], ["C", "4e", 0.2996, 0.524, 0.855], ["C", "4e", 0.3096, 0.6781, 0.7888], ["C", "4e", 0.3999, 0.5098, 0.9302], ["C", "4e", 0.4187, 0.6694, 0.2943], ["C", "4e", 0.4821, 0.1787, 0.1346], ["C", "4e", 0.4881, 0.1574, 0.5648], ["H", "4e", 0.2164, 0.0913, 0.3515], ["H", "4e", 0.2335, 0.6869, 0.7311], ["H", "4e", 0.2561, 0.1685, 0.9825], ["H", "4e", 0.3974, 0.0677, 0.1296], ["H", "4e", 0.4223, 0.5443, 0.2407], ["O", "4e", 0.1829, 0.024, 0.9479], ["O", "4e", 0.2034, 0.1671, 0.5889], ["N", "4e", 0.3906, 0.1433, 0.4953], ["Br", "4e", 0.029, 0.1532, 0.6775]], "relaxed_in": "r²SCAN+rVV10", "before_relaxation": {"source": "a measured one from the Crystallography Open Database", "space_group": "P2_1", "cell": {"a": 12.371, "b": 3.845, "c": 17.342, "beta": 107.74}, "sites": [["C", "2a", 0.0992, 0, 0.1146], ["C", "2a", 0.1269, 0.995, 0.0432], ["C", "2a", 0.1282, 0.313, 0.7195], ["C", "2a", 0.176, 0.155, 0.1851], ["C", "2a", 0.1865, 0.158, 0.6731], ["C", "2a", 0.1931, 0.475, 0.8002], ["C", "2a", 0.1942, 0.341, 0.3926], ["C", "2a", 0.2194, 0.327, 0.3172], ["C", "2a", 0.2324, 0.137, 0.0395], ["C", "2a", 0.2684, 0.504, 0.4584], ["C", "2a", 0.2799, 0.302, 0.1793], ["C", "2a", 0.3067, 0.134, 0.6966], ["C", "2a", 0.3085, 0.28, 0.1053], ["C", "2a", 0.3185, 0.456, 0.8256], ["C", "2a", 0.3268, 0.461, 0.3149], ["C", "2a", 0.3714, 0.653, 0.4535], ["C", "2a", 0.3718, 0.3, 0.7772], ["C", "2a", 0.4009, 0.632, 0.3844], ["H", "2a", 0.0122, 0.973, 0.2655], ["H", "2a", 0.0198, 0.889, 0.1196], ["H", "2a", 0.0714, 0.849, 0.9931], ["H", "2a", 0.1178, 0.231, 0.4002], ["H", "2a", 0.2507, 0.501, 0.5162], ["H", "2a", 0.2517, 0.118, 0.9836], ["H", "2a", 0.3897, 0.392, 0.1076], ["H", "2a", 0.4297, 0.753, 0.5099], ["H", "2a", 0.471, 0.615, 0.2367], ["H", "2a", 0.481, 0.727, 0.3803], ["O", "2a", 0.018, 0.348, 0.6973], ["O", "2a", 0.1405, 0.604, 0.8438], ["O", "2a", 0.3618, 0.976, 0.6619], ["O", "2a", 0.4833, 0.299, 0.7971], ["N", "2a", 0.147, 0.1727, 0.2521], ["N", "2a", 0.3544, 0.448, 0.2443], ["Br", "2a", 0.1034, 0.968, 0.5727], ["Br", "2a", 0.4009, 0.644, 0.9263]]}}, "values": {"formation_energy_eV_per_atom": -0.142, "energy_above_hull_meV_per_atom": 320, "cohesive_energy_eV_per_atom": 5.31, "band_gap_eV": 1.31, "gap_is_direct": false, "least_direct_gap_eV": 1.34, "density_g_per_cm3": 2.09, "volume_Å3_per_atom": 10.54, "magnetic_order": "none", "covalent_groups_of_non_metals_per_formula_unit": {"C12H8N2": 1, "C6H2Br2O4": 1}, "dimensions_of_bonding": 0, "is_polar": false, "nearest_neighbours_Å": {"H–O": 1.02, "C–H": 1.08, "C–O": 1.23, "C–N": 1.34, "C–C": 1.36, "C–Br": 1.88}, "neighbours": {"C1": "2 C at 1.36 and 1.44 Å (122° apart) and 1 Br at 1.88 Å", "C2 and C3": "1 O at 1.23 to 1.30 Å and 2 C at 1.36 to 1.52 Å", "C4, C5, C7 and C8": "1 H at 1.08 Å and 2 C at 1.36 to 1.42 Å (C–C–C 120 to 121°)", "C6 and C9": "1 N at 1.34 Å and 2 C at 1.42 to 1.44 Å", "H1, H2, H4 and H5": "1 C at 1.08 Å", "H3": "1 O at 1.02 Å, facing 1 N at 1.72 Å (O–H···N 150°)", "O1": "1 H at 1.02 Å and 1 C at 1.30 Å", "O2": "1 C at 1.23 Å", "N": "2 C at 1.34 Å (118° apart)", "Br": "1 C at 1.88 Å"}, "lowest_mixture_of_other_formulas": [{"formula": "C", "share_of_atoms": 0.458}, {"formula": "NH4Br", "space_group": "P-43m", "share_of_atoms": 0.333, "formation_energy_eV_per_atom": -0.6, "structure_is_from": "the Materials Project"}, {"formula": "CO2", "space_group": "Pa-3", "share_of_atoms": 0.125, "formation_energy_eV_per_atom": -1.384, "structure_is_from": "the Materials Project"}, {"formula": "H2O", "space_group": "R-3", "share_of_atoms": 0.083, "formation_energy_eV_per_atom": -1.067, "structure_is_from": "the Materials Project"}], "energy_above_that_mixture_meV_per_atom": 320}, "measured": ["Measured at 298 K: a = 12.400 Å, b = 3.914 Å, c = 18.007 Å and β = 113.06° (Journal of the American Chemical Society, 2005; COD 4111600). The relaxed volume is 5.6% smaller. In the measured cell, the relaxed fractional coordinates put every atom but H within 0.11 Å of its measured place, and every H within 0.51 Å. A measured place of H is often rough, above all where it was found with X-rays, which hardly see H and put it too near the atom that it is bonded to.", "The calculation began from the structure of COD 4110106 (Journal of the American Chemical Society, 2007, doi:10.1021/ja075406r).", "Measured: volume 11.87 Å³/atom (293 K, diffraction).", "Measured: volume 11.16 Å³/atom (300 K, diffraction)."], "notes_on_the_results": {"notes": ["DFT reaches this structure both by itself and after a learned potential has taken the relaxation's first steps. No distortion of lower symmetry was looked for, except any that an order of spins or orbitals brings, so the crystal may be unstable against one.", "The crystal's relaxation began in space group P2_1 with 72 atoms in the primitive cell, and ended within 0.03 Å of the higher symmetry of space group P2_1/c.", "The strongest bonds, judged by their lengths, form separate C₁₂H₈N₂ and C₆H₂O₄Br₂ groups, and the shortest contact between those is H–N at 1.72 Å. Between atoms other than H it is O–N at 2.65 Å.", "No moments survive from a start with parallel spins.", "The band gap is indirect, from a point near k = (0.4, 0.16, −0.04) to the zone-boundary point k = (0.5, 0, 0). At their nearest, the two edges' k-points lie 0.27 Å⁻¹ apart. The least direct gap lies at Γ. Here k is in the reciprocal axes of the conventional cell.", "In our tests on crystals of molecules, so narrow a gap in r²SCAN+rVV10 was typically 25 to 40% narrower than HSE06's, which may itself be too narrow."]}, "run_times": {"relaxation_and_ground_state": ["The learned potential PET-MAD, first guess at the structure, which DFT may not use (72 atoms): 63 s on 4 vCPUs (AMD EPYC).", "r²SCAN+rVV10 single point, 2 runs (72 atoms, 18 k-points, spin-polarised): 20 to 42 s each on 16 vCPUs.", "r²SCAN+rVV10 relaxation, 5 runs (72 atoms): from 17 s (15 k-points, 7 steps) to 1.7 min (18 k-points, 13 steps) on 16 vCPUs, summing to 3.8 min.", "r²SCAN+rVV10 single point with band energies, 2 runs (72 atoms, 18 k-points): 34 s (bands at 39 k-points) and 57 s (bands at 29 k-points) on 16 vCPUs.", "Together these used 1.8 vCPU-hours."]}}